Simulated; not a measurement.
{"formula": "ZnCoSi2O6", "space_group": "C2/c", "property": "electric field gradients and quadrupole couplings", "method": {"name": "r²SCAN+U (U = 2.3 eV on Co)", "program": "dft", "known_error": "In our tests on 74 crystals, none a known magnet or with a U, 83 quadrupole couplings lay typically 10% from the measured ones, but small ones can be far off, and in four salts with nearly degenerate d orbitals Fe's Mössbauer splittings were mostly 1.6 to 3 times too large."}, "notes": ["The gradients are for atoms at rest. Vzz is the tensor's principal value of largest size. A coupling is the size of eQVzz/h, for the isotope's tabulated quadrupole moment Q (Stone, IAEA, INDC(NDS)-0833, 2021). A site's number counts its element's sites in the structure's order.", "The remaining notes are on the crystal's structure and ground state.", "In our tests on oxides, the gap in r²SCAN with a U missed measured ones by 0.5 eV on average, and was about as often too wide as too narrow.", "r²SCAN+U can choose the wrong magnetic order, or give one to a crystal that really has none."], "caution": "The crystal's structure or ground state is in some doubt; see the notes after the results.", "structure": {"cell": {"a": 9.753, "b": 9.132, "c": 5.304, "beta": 111.01}, "sites": [["Zn", "4e", 0, 0.2357, 0.25], ["Co", "4e", 0, 0.8981, 0.25], ["Si", "8f", 0.1961, 0.4154, 0.7298], ["O", "8f", 0.1201, 0.259, 0.6241], ["O", "8f", 0.1246, 0.084, 0.1514], ["O", "8f", 0.1427, 0.4732, 0.9709]], "relaxed_in": "r²SCAN+U (U = 2.3 eV on Co)", "starting_structure": "a calculated one from the Materials Project"}, "values": {"sites": {"Zn": {"Vzz_1e21_V_per_m2": -9.49, "asymmetry": 0.34, "isotope": "67Zn", "quadrupole_coupling_size_MHz": 28.0, "highest_NQR_line_MHz": 8.22}, "Co": {"Vzz_1e21_V_per_m2": 9.5, "asymmetry": 0.42, "Vzz_axis": "at 58° to its shortest bond (to O)", "isotope": "59Co", "quadrupole_coupling_size_MHz": 96.5, "highest_NQR_line_MHz": 20.3}, "Si": {"Vzz_1e21_V_per_m2": -2.35, "asymmetry": 0.36}, "O1": {"Vzz_1e21_V_per_m2": -6.52, "asymmetry": 0.75, "isotope": "17O", "quadrupole_coupling_size_MHz": 4.03, "highest_NQR_line_MHz": 1.11}, "O2": {"Vzz_1e21_V_per_m2": 4.56, "asymmetry": 0.16, "isotope": "17O", "quadrupole_coupling_size_MHz": 2.82, "highest_NQR_line_MHz": 0.842}, "O3": {"Vzz_1e21_V_per_m2": 8.73, "asymmetry": 0.26, "isotope": "17O", "quadrupole_coupling_size_MHz": 5.41, "highest_NQR_line_MHz": 1.6}}}, "ground_state": {"method": "r²SCAN+U", "program": "dft", "energy_above_hull_meV_per_atom": 12, "magnetic_order": "antiferromagnetic"}, "notes_on_the_results": {"notes": ["By Löwdin's projections, Co's d orbitals hold 7.22 electrons, and dxy + dx²−y² − (dxz + dyz)/2 − dz² is +0.35, with z along the axis of Vzz. These counts move charge from anions to cations, so they compare only between sites with like neighbours, and to about 0.03 electron. A positive imbalance makes Vzz more positive, but uneven p orbitals, which aren't counted, often outweigh it.", "The gradients are those of the magnetic state, whose order, uneven filling of the orbitals or slight distortion can give a site a gradient or an asymmetry that the structure's symmetry forbids. Where it makes a site's atoms differ, the largest is given. Vzz runs from +4.35 to +4.56 at O2. An NQR line leaves out the hyperfine field of that order, which would split it.", "The remaining notes are on the crystal's structure and ground state.", "The electrons with a U may settle in several states, and this is the lowest that a search found in this cell."]}, "run_times": {"this_property": ["r²SCAN+U single point with electric field gradients (40 atoms, 80 k-points, spin-polarised): 1.9 min on 16 vCPUs (AMD EPYC).", "r²SCAN+U single point (40 atoms, 80 k-points, spin-polarised): 2.1 min on 16 vCPUs (AMD EPYC).", "Together these used 65 vCPU-minutes."]}}